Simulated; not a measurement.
{"formula": "Cs9Tl4O3", "space_group": "I23", "property": "relaxed structure and formation energy", "method": {"name": "r²SCAN", "program": "our DFT code", "known_error": "On alloys and other crystals with few anions or none in our tests, it missed measured formation enthalpies by 0.05 eV per atom and volumes by 1.5% on average. Its competing phases and elements may have used any of our builds. Put on one zero, their energies agreed within 0.13 meV per atom in nine of ten, but about one magnetic run in fifty ended in another state."}, "notes": ["A learned potential took the relaxation's first steps, and DFT finished it. No distortion of lower symmetry was looked for, except any that an order of spins or orbitals brings, so the crystal may be unstable against one.", "The values with spin–orbit coupling rest on a further run, with no atom moved and the spins started along c. All the others leave it out. In our tests on six compounds, our DFT code and VASP differed by 0.01 eV per atom on average in the coupling's effect on the formation energy.", "The hull is built from a list of measured and predicted phases of these elements, in the same method. Most of those were relaxed by a learned potential and then loosely by DFT, which in a few left the potential's cell as it was.", "Without spin–orbit coupling, which lowers free atoms of Tl, Pb, Bi and Po, the cohesive energy is too high.", "The states at the Fermi level are averaged over about 0.1 eV.", "A label such as Cs1 counts that element's sites, in the structure's order.", "The formation energy is relative to bcc Cs, hcp Tl and O₂ molecules.", "Our list of phases has no other structure of this formula, so none was compared.", "Its band edges weren't searched for again with spin–orbit coupling, so its gap with that may be too wide. Its two gaps alone don't show whether spin–orbit coupling has inverted the bands.", "r²SCAN can give a metal moments that are too large, or that the real one lacks, and can choose the wrong order."], "caution": "Some of these results are doubtful; see the notes after them.", "structure": {"cell": {"a": 13.523}, "sites": [["Cs", "12d", 0.365, 0, 0], ["Cs", "24f", 0.0465, 0.2849, 0.3302], ["Tl", "8c", 0.0876, 0.0876, 0.0876], ["Tl", "8c", 0.3644, 0.3644, 0.3644], ["O", "12e", 0.1683, 0.5, 0]], "relaxed_in": "r²SCAN", "before_relaxation": {"source": "a measured one from the Crystallography Open Database", "space_group": "I23", "cell": {"a": 13.372}, "sites": [["Cs", "12d", 0.3648, 0, 0], ["Cs", "24f", 0.0517, 0.2864, 0.326], ["Tl", "8c", 0.0894, 0.0894, 0.0894], ["Tl", "8c", 0.3656, 0.3656, 0.3656], ["O", "12e", 0.173, 0.5, 0]]}}, "values": {"formation_energy_eV_per_atom": -0.715, "energy_above_hull_meV_per_atom": 12, "cohesive_energy_eV_per_atom": 2.15, "band_gap_eV": 0.0, "states_at_fermi_level_per_eV_per_atom": 0.36, "unenhanced_sommerfeld_coefficient_mJ_per_K2_per_mol_of_atoms": 0.84, "density_g_per_cm3": 5.54, "volume_Å3_per_atom": 38.64, "magnetic_order": "ferromagnetic", "kind_of_order_is_decided_in_this_method": false, "net_moment_μB_per_formula_unit": 1.0, "formation_energy_with_spin_orbit_eV_per_atom": -0.753, "band_gap_with_spin_orbit_eV": 0.29, "dimensions_of_bonding": 3, "is_polar": false, "nearest_neighbours_Å": {"Cs–O": 2.85, "Tl–Tl": 3.15}, "neighbours": {"Cs1": "2 O at 2.92 Å (103° apart), 5 Cs (1 at 3.65, 2 at 3.89 and 2 at 3.93 Å) and 4 Tl (2 at 4.04 and 2 at 4.11 Å)", "Cs2": "2 O at 2.85 and 2.98 Å (119° apart)", "Tl1": "6 Tl (3 at 3.15 and 3 at 3.35 Å)", "Tl2": "3 Tl at 3.15 Å and 6 Cs (3 at 4.04 and 3 at 4.13 Å)", "O": "6 Cs (2 at 2.85, 2 at 2.92 and 2 at 2.98 Å) [OCs₆ octahedron, angles 77 to 113°]"}, "lowest_mixture_of_other_formulas": [{"formula": "Cs8Tl8O", "space_group": "R-3", "share_of_atoms": 0.531, "formation_energy_eV_per_atom": -0.384, "structure_is_from": "the Materials Project"}, {"formula": "Cs2O", "space_group": "R-3m", "share_of_atoms": 0.469, "formation_energy_eV_per_atom": -1.115, "structure_is_from": "the Materials Project"}], "energy_above_that_mixture_meV_per_atom": 12}, "measured": ["Measured at 298 K: a = 13.372 Å (Wedig et al., Journal of the American Chemical Society, 2010; COD 4103012). The relaxed volume is 3.4% larger. In the measured cell, the relaxed fractional coordinates put every atom within 0.10 Å of its measured place.", "Measured: volume 37.36 Å³/atom (298 K, diffraction)."], "notes_on_the_results": {"notes": ["A rougher run with slight opposed spins ended close enough in energy to parallel spins that those may not be the lowest, so the kind of order isn't decided.", "The relaxed crystal is itself among the listed phases, and the Materials Project or the COD lists a sample in its space group.", "Its Fermi level lies about 0.5 eV below a gap of about 0.3 eV, with 4 holes between them for every 32 atoms.", "The moments vanish in a run with spin–orbit coupling, so the magnetic order that is given may exist only without it."]}, "run_times": {"relaxation_and_ground_state": ["The learned potential PET-MAD, first guess at the structure, which DFT may not use (32 atoms): 12 s on 4 vCPUs (AMD EPYC).", "Our DFT code, r²SCAN single point, 2 runs (32 atoms): 28 s (3×3×3 k-mesh, light settings) and 32 s (2×2×2 k-mesh, spin-polarised) on 4 vCPUs (AMD EPYC).", "Our DFT code, r²SCAN single point, 6 runs (spin-polarised, light settings): from 17 s (32 atoms, 3×3×3 k-mesh) to 96 s (64 atoms, 16 k-points) on 16 vCPUs, summing to 3.6 min.", "Our DFT code, r²SCAN relaxation, 3 runs (32 atoms): from 31 s (5×5×5 k-mesh, 2 steps) to 70 s (32 k-points, spin-polarised, 6 steps) on 16 vCPUs (AMD EPYC), summing to 2.5 min.", "Our DFT code, r²SCAN single point with band energies, 3 runs (32 atoms, 5×5×5 k-mesh, spin-polarised): from 61 s (bands at 10 k-points) to 89 s (bands at 19 k-points) on 16 vCPUs (AMD EPYC), summing to 3.9 min.", "Our DFT code, r²SCAN single point with density of states (32 atoms, 3×3×3 k-mesh, 6×6×6 k-mesh for the density of states, spin-polarised): 44 s on 16 vCPUs (AMD EPYC).", "Our DFT code, r²SCAN+SOC single point with density of states (32 atoms, 3×3×3 k-mesh, 6×6×6 k-mesh for the density of states): 9.8 min on 16 vCPUs (Intel Xeon).", "Our DFT code, r²SCAN+SOC single point with band energies (32 atoms, 3×3×3 k-mesh, bands at 11 k-points): 2.9 min on 16 vCPUs (AMD EPYC).", "Together these used 6.3 vCPU-hours."]}}